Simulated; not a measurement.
{"formula": "MgNiAl3", "space_group": "Pnma", "property": "Bader charges", "method": {"name": "r²SCAN, with Bader's analysis of the density", "program": "our DFT code", "known_error": "In our tests on over 100 crystals, our DFT code's and VASP's mean charges of an element differed by 0.01 e in the median, and by about 0.3 e at most, in perchlorates, where our DFT code's match a calculation with all the electrons."}, "notes": ["Sites are numbered by element in the order of the structure's list, and are given only where an element's atoms differ by 0.05 e or more.", "A Bader charge is not an oxidation state: in a salt it's usually smaller, and in an alloy it also counts how the atoms share the space.", "Our own script averages the atoms' charges, and gives any maximum of the density on a bond between two like atoms of a non-metal or metalloid to those atoms.", "Electrons between the atoms, as in an electride, count as an atom's unless the density has a maximum there."], "values": {"mean_charges_e": {"Mg": 1.53, "Ni": -3.99, "Al": 0.82}, "charges_of_unlike_sites_e": {"Al1": 1.2, "Al2": 0.44, "Al3": 0.81}, "mean_basin_volumes_Å3": {"Mg": 7.2, "Ni": 31.0, "Al": 14.3}}, "structure": {"cell": {"a": 8.033, "b": 3.829, "c": 10.537}, "sites": [["Mg", "4c", 0.1708, 0.25, 0.0153], ["Ni", "4c", 0.1408, 0.25, 0.6356], ["Al", "4c", 0.0447, 0.25, 0.4169], ["Al", "4c", 0.3314, 0.25, 0.2796], ["Al", "4c", 0.4156, 0.25, 0.719]], "relaxed_in": "r²SCAN", "starting_structure": "a calculated one from the Alexandria database"}, "ground_state": {"method": "r²SCAN", "program": "our DFT code", "energy_above_hull_meV_per_atom": 35, "magnetic_order": "none"}, "run_times": {"this_property": ["Our DFT code, r²SCAN single point with Bader charges (20 atoms, 264 k-points): 30 s on 16 vCPUs (AMD EPYC)."]}}